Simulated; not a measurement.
{"formula": "Lu2Sn2O7", "space_group": "Fd-3m", "property": "point defect", "of": {"defect": "Mg on Lu's site"}, "method": {"name": "DD-RSH-CAM supercell at one k-point, with the atoms held where r²SCAN left them after a search in PBEsol, and corrected for its size", "program": "VASP 6.6.1, with our DFT code for the band gap and the permittivities, and pydefect 0.10.1 for the correction", "known_error": "Four deep acceptors' levels were 0.4 to 1.2 eV deeper than measured."}, "notes": ["VASP then ran DD-RSH-CAM on four of the defect's structures and on the perfect cell, with the atoms held. Those are the states that were stable in r²SCAN or might become so, and the hybrid hasn't tested any other charge. The valence-band top is the perfect cell's highest level, moved by r²SCAN's step from its k-point to the true top, and the gap of 5.6 eV is DD-RSH-CAM's by our DFT code. These values leave out spin–orbit coupling, which narrows the ground state's gap by 0.02 eV. DD-RSH-CAM's share of exact exchange falls from 100% at short range to 25% at long range, which is the inverse of the crystal's electronic permittivity, and is half way between at 0.3 Å.", "This Mg has no valence electron left to give once the defect's charge is −1, so at +1 the further holes are on the host's atoms. Only the nearest neighbours are listed, so longer bonds may be left out.", "In our tests on nine oxides of Zn, Cd or main-group metals, DD-RSH-CAM's gap was always wider than the measured one, by 0.7 eV on average. So this gap may be too wide, and levels may lie nearer one edge or both than is given.", "The remaining notes are on the crystal's structure and ground state.", "The gap in r²SCAN is typically 20 to 30% too narrow, by our tests."], "caution": "Some of these results are doubtful; see the notes after them.", "values": {"host_band_gap_eV": 5.64, "stable_charges": null, "transition_levels": [{"charges": "+2/+1", "above_valence_band_eV": null, "below_conduction_band_eV": null}, {"charges": "+1/-1", "above_valence_band_eV": null, "below_conduction_band_eV": null}]}, "structure": {"origin_choice": 2, "cell": {"a": 10.3}, "sites": [["Lu", "16c", 0, 0, 0], ["Sn", "16d", 0.5, 0.5, 0.5], ["O", "8a", 0.125, 0.125, 0.125], ["O", "48f", 0.4098, 0.125, 0.125]], "relaxed_in": "r²SCAN", "starting_structure": "a calculated one from the Materials Project"}, "ground_state": {"method": "r²SCAN", "program": "our DFT code", "energy_above_hull_meV_per_atom": 0, "magnetic_order": "none"}, "notes_on_the_results": {"notes": ["Charges from +3 to −1 were calculated, in a supercell of 88 atoms whose images lie 10.3 Å apart. There, at one mean-value k-point, away from Γ, VASP relaxed 16 defect structures with PBEsol, and then, with r²SCAN, the best at each charge that the defect held. A relaxation stops, often at its first step in the second functional, once it is predicted to gain under 4 meV more in the first or 8 meV in the second, and that gain is counted. One that runs out of steps may have up to 50 meV left. The size correction (after Kumagai and Oba) uses a static permittivity of 21.", "The study in r²SCAN has these doubts. The closed shell at a charge of +1 came out unstable beside a stable open one, from whose structure it wasn't started. So a lower form or spin of it may have been missed, and its energy and levels aren't settled. By this method a hole also traps itself in the perfect crystal, by 0.39 eV, so no more than the rest of its depth binds it to the defect. The hybrid ran only on its structures, so a level beside a charge of +1 isn't settled here either.", "As the Fermi level rises through the gap, the defect's charge seems to go from +2 to +1, then −1. (+2/+1) isn't settled, and came out 1.32 eV above the valence-band top and 4.32 eV below the conduction-band bottom. (+1/−1) isn't settled, and came out 1.48 eV above the valence-band top and 4.16 eV below the conduction-band bottom. It takes more than one electron at once (negative U), and there the charge 0 lies 0.13 eV higher.", "Counting from the valence-band top, the study from r²SCAN's energies, in HSE06's gap of 4.4 eV, has (+2/0) unsettled at 0.44 eV; (0/−1) at 0.80 eV. That puts (0/−1) 3.62 eV below HSE06's conduction-band bottom. That study's energy at a charge of 0 isn't plain r²SCAN's, whose self-interaction tends to spread a carrier. The trapped hole's energy is taken from its orbital, as calculated in the same structure without that carrier. Not all of that study's levels are settled.", "At a charge of −1, it has 5 O at 2.14 to 2.40 Å, where Lu had 8 O at 2.23 to 2.45 Å (of which 3 O are now 2.71 to 2.99 Å away), and lies 0.4 Å off the site. At a charge of +1, it has 5 O at 1.99 to 2.30 Å, where Lu had 8 O at 2.23 to 2.45 Å (of which 3 O are now 2.59 to 2.82 Å away), and lies 0.5 Å off the site, and one O atom has moved 1.7 Å off its site, and two O have formed a bond of 1.51 Å. At a charge of +2, with one unpaired electron and 68% of the atoms' spin on one O, it has 5 O at 1.99 to 2.25 Å, where Lu had 8 O at 2.23 to 2.45 Å (of which 3 O are now 2.56 to 2.77 Å away), and lies 0.6 Å off the site, and one O atom has moved 1.6 Å off its site, and two O have formed a bond of 1.40 Å.", "At a charge of +2, DD-RSH-CAM leaves a force of 3.2 eV/Å, net of any in the perfect cell, on an atom, so that state might gain up to some tenths of an eV by relaxing. With self-interaction taken out, the study in r²SCAN traps a hole 0.80 eV from the valence-band top, at a charge of 0. Methods can differ by half an eV or more on such a carrier, even on one structure."]}, "run_times": {"this_property": ["Our DFT code, r²SCAN DFPT permittivity and Born charges with their ground state (22 atoms, 4×4×4 k-mesh, further k-points of its own for the field's response): 29 s on 4 vCPUs (Intel Xeon 6975P-C).", "Our DFT code, RPA@r²SCAN dielectric matrix at one q-point with its ground state (22 atoms, 4 k-points, 1,140 empty bands, 150 eV screening cutoff): 30 s on 16 vCPUs (AMD EPYC).", "Our DFT code, DD-RSH-CAM single point (22 atoms, 3×3×3 k-mesh): 39 s on 16 vCPUs (AMD EPYC).", "Our DFT code, r²SCAN single point (22 atoms, 4×4×4 k-mesh): 11 s on 4 vCPUs (AMD EPYC).", "Our DFT code, HSE06 single point (22 atoms, 3×3×3 k-mesh): 21 s on 16 vCPUs (AMD EPYC).", "Our DFT code, r²SCAN single point with band energies (22 atoms, 4×4×4 k-mesh, bands at 4 k-points): 11 s on 4 vCPUs (AMD EPYC).", "Our DFT code, r²SCAN DFPT Γ-point phonons, permittivity and Born charges with their ground state (22 atoms, 4×4×4 k-mesh, further k-points of its own for the field's response): 65 s on 16 vCPUs (AMD EPYC).", "pydefect, finite-size charge corrections, 33 runs: 2 to 7 s each on 4 vCPUs, summing to 1.9 min.", "Its runs, timed or not, include those on the perfect crystal, and the semilocal search for the defect's structures."]}}